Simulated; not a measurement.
{"formula": "PtAu2F8", "space_group": "P-1", "property": "relaxed structure and formation energy", "method": {"name": "r²SCAN+rVV10", "program": "our DFT code", "known_error": "On layered crystals in our tests, it missed measured formation enthalpies by 0.08 eV per atom and volumes by 1.9% on average; but in 131 F-rich crystals, r²SCAN+rVV10, mostly without a U, made every volume smaller than the measured one, by 6% on average. Its competing phases and elements may have used any of our builds. Put on one zero, their energies agreed within 0.13 meV per atom in nine of ten, but about one magnetic run in fifty ended in another state."}, "notes": ["The values with spin–orbit coupling rest on a further run, with no atom moved. All the others leave it out. In our tests on six compounds, our DFT code and VASP differed by 0.01 eV per atom on average in the coupling's effect on the formation energy.", "The hull is built from a list of measured and predicted phases of these elements, in the same method. Most of those were relaxed by a learned potential and then loosely by DFT, which in a few left the potential's cell as it was.", "In our tests the cohesive energies of 22 transition metals missed by 0.4 eV per atom on average, and a compound carries its elements' errors in proportion.", "A label such as F1 counts that element's sites, in the structure's order.", "The formation energy is relative to fcc Pt, fcc Au and F₂ molecules."], "caution": "Some of these results are doubtful; see the notes after them.", "structure": {"cell": {"a": 5.386, "b": 5.648, "c": 6.161, "alpha": 82.35, "beta": 76.6, "gamma": 56.22}, "sites": [["Pt", "1a", 0, 0, 0], ["Au", "2i", 0.2531, 0.5163, 0.5904], ["F", "2i", 0.1634, 0.93, 0.2663], ["F", "2i", 0.2153, 0.4015, 0.32], ["F", "2i", 0.2862, 0.614, 0.8807], ["F", "2i", 0.2661, 0.1193, 0.8391]], "relaxed_in": "r²SCAN+rVV10", "before_relaxation": {"source": "a calculated one from the Alexandria database", "space_group": "P-1", "cell": {"a": 5.56, "b": 5.905, "c": 6.292, "alpha": 81.98, "beta": 71.96, "gamma": 65.15}, "sites": [["Pt", "1a", 0, 0, 0], ["Au", "2i", 0.237, 0.5453, 0.5846], ["F", "2i", 0.1286, 0.9415, 0.2653], ["F", "2i", 0.2098, 0.4014, 0.3259], ["F", "2i", 0.2591, 0.6669, 0.8693], ["F", "2i", 0.2663, 0.1439, 0.8449]]}}, "values": {"formation_energy_eV_per_atom": -1.198, "energy_above_hull_meV_per_atom": 46, "cohesive_energy_eV_per_atom": 3.09, "band_gap_eV": 0.22, "gap_is_direct": false, "least_direct_gap_eV": 0.3, "density_g_per_cm3": 8.12, "volume_Å3_per_atom": 13.78, "magnetic_order": "none", "formation_energy_with_spin_orbit_eV_per_atom": -1.218, "band_gap_with_spin_orbit_eV": 0.25, "least_direct_gap_with_spin_orbit_eV": 0.29, "dimensions_of_bonding": 2, "is_polar": false, "nearest_neighbours_Å": {"Pt–F": 1.93, "Au–F": 1.96}, "neighbours": {"Pt": "6 F (4 at 1.93 and 2 at 1.96 Å) [PtF₆ octahedron, angles 84 to 96°]", "Au": "6 F (3 at 1.96 to 2.24 and 3 at 2.52 to 2.76 Å) and 1 Au at 2.55 Å [1 more F at 2.98 Å]", "F1": "1 Pt at 1.93 Å and 2 Au at 2.76 Å", "F2": "2 Au at 1.96 and 2.24 Å (102° apart)", "F3": "1 Pt at 1.96 Å and 1 Au at 2.01 Å (Pt–F–Au 120°)", "F4": "1 Pt at 1.93 Å and 1 Au at 2.52 Å (Pt–F–Au 141°)"}, "shortest_distances_of_other_pairs_Å": {"Pt–Au": 3.43}, "lowest_mixture_of_other_formulas": [{"formula": "PtAuF6", "space_group": "P-1", "share_of_atoms": 0.727, "formation_energy_eV_per_atom": -1.32, "structure_is_by_analogy": true}, {"formula": "Au3F8", "space_group": "P2_1/c", "share_of_atoms": 0.25, "formation_energy_eV_per_atom": -1.137, "structure_is_from": "the Materials Project"}, {"formula": "Au", "share_of_atoms": 0.023}], "energy_above_that_mixture_meV_per_atom": 46}, "notes_on_the_results": {"notes": ["DFT reaches this structure both by itself and after a learned potential has taken the relaxation's first steps. No distortion of lower symmetry was looked for, except any that an order of spins or orbitals brings, so the crystal may be unstable against one.", "With a gap as narrow as this crystal's, r²SCAN+rVV10 can put the wrong valley lowest, as it does in Ge.", "Through its 6 F, Pt shares edges with 2 Au, and corners with 4 Au. Through its 6 F, Au shares edges with 1 Pt and 2 Au, and corners with 2 Pt.", "The strongest bonds, judged by their lengths, form layers, and the shortest contact between those is Au–F at 2.52 Å.", "Another structure of this formula, one built by analogy with a form of PdAu₂F₈, in space group P2_1/c, lies 5 meV per atom above the crystal, which counts as a tie, and its volume is about 6% smaller.", "No moments survive from a start with parallel spins.", "The band gap is indirect, from the zone-boundary point k = (0.5, 0, 0) to Γ. The least direct gap lies at Γ. Here k is in the reciprocal axes of the conventional cell.", "Spin–orbit coupling changes the gap by at most a third, and on average narrows the direct gaps by under a third of the least one, so the bands are taken not to be inverted by it.", "In r²SCAN+rVV10, a gap as narrow as this crystal's is often half the real one, or less."]}, "run_times": {"relaxation_and_ground_state": ["The learned potential PET-MAD, first guess at the structure, which DFT may not use (11 atoms): 13 s on 4 vCPUs (Intel Xeon).", "Our DFT code, r²SCAN+rVV10 single point, 5 runs (11 atoms): from 8 s (60 k-points, spin-polarised) to 14 s (384 k-points) on 16 vCPUs (AMD EPYC), summing to 53 s.", "Our DFT code, r²SCAN+rVV10 single point, 2 runs (11 atoms): 11 s (120 k-points, light settings) and 11 s (80 k-points) on 4 vCPUs (AMD EPYC).", "Our DFT code, r²SCAN+rVV10 relaxation, 5 runs (11 atoms): from 5 s (64 k-points, 4 steps) to 33 s (252 k-points, 11 steps) on 16 vCPUs (AMD EPYC), summing to 1.8 min.", "Our DFT code, r²SCAN+rVV10 single point with band energies, 2 runs (11 atoms, 168 k-points): 7 s (bands at 15 k-points) and 11 s (bands at 405 k-points) on 16 vCPUs (AMD EPYC).", "Our DFT code, r²SCAN+rVV10+SOC single point with band energies, 2 runs (11 atoms, 80 k-points): 10 s (bands at 13 k-points) and 14 s (with a search for the band edges over many further k-points) on 16 vCPUs (AMD EPYC).", "Together these used 56 vCPU-minutes."]}}